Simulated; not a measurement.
{"formula": "BaRhIn3", "space_group": "Cmmm", "property": "surface energy and work function", "of": {"face": "(1 1 0)", "termination": "half a plane of In, with In at 0.56 Å and Ba at 2.05 Å beneath it as cut"}, "method": {"name": "r²SCAN on a slab", "program": "dft", "known_error": "In our r²SCAN tests, work functions were 0.2 eV too low on average and up to 0.7 (37 faces of 16 crystals), and five elements' mean surface energies within 21% of measurement; compounds' are untested."}, "notes": ["The surface stress is rough: in our test on one face of a metal, it went from 0.8 to 1.9 N/m with the mesh and the thickness.", "The cut leaves half of one plane on each side, and a face that ends in a whole plane can have very different values.", "The cut breaks 16.8 In–In (3.17 to 3.29 Å), 14.0 Ba–In (3.59 to 3.93 Å) and 2.8 Rh–In (2.61 Å) bonds per nm², for the two new faces together.", "The slab is bare and stoichiometric. A learned potential (PET-OMat) chose its cut and starting positions, from which r²SCAN relaxed it. A reconstruction may have been missed, and no other thickness was tried."], "structure": {"cell": {"a": 8.55, "b": 13.949, "c": 4.365}, "sites": [["Ba", "4i", 0, 0.2817, 0], ["Rh", "4g", 0.3055, 0, 0], ["In", "2a", 0, 0, 0], ["In", "2c", 0.5, 0, 0.5], ["In", "8q", 0.1926, 0.1154, 0.5]], "relaxed_in": "r²SCAN", "starting_structure": "a calculated one from the Alexandria database", "slab": {"atoms": 40, "thickness_A": 14.6, "surface_cell": {"a": 8.18, "b": 8.73, "gamma": 90.0}}}, "values": {"surface_energy_J_per_m2": 0.78, "work_function_eV": 3.76, "tensile_surface_stress_averaged_over_directions_N_per_m": 0.7, "outer_atoms_move_out_from_slab_middle_A": {"In": -0.43}}, "ground_state": {"method": "r²SCAN", "program": "dft", "energy_above_hull_meV_per_atom": 56, "magnetic_order": "none"}, "notes_on_the_results": {"notes": ["Another cut of this face gives 0.85 J/m², as the mean of its two sides."]}, "run_times": {"this_property": ["The learned potential PET-OMat, first guess at the structure, which DFT may not use (10 atoms): 6 s on 4 vCPUs (AMD EPYC).", "The learned potential PET-OMat, screening and relaxations of candidate slabs, 3 runs (at most 112 atoms): from 19 s (1 face) to 3.5 min (13 faces) on 16 vCPUs (Intel Xeon), summing to 4.4 min.", "r²SCAN relaxation in a fixed cell, 4 runs (cell with vacuum): from 19 s (20 atoms, 45 k-points, 4 steps) to 55 s (40 atoms, 25 k-points, 6 steps) on 16 vCPUs, summing to 2.3 min.", "r²SCAN single point, 8 runs: from 12 s (10 atoms, 819 k-points) to 2.0 min (40 atoms, 49 k-points, cell with vacuum) on 16 vCPUs, summing to 6.0 min.", "Together these used 3.4 vCPU-hours.", "These runs were for 4 cuts of its faces together."]}}